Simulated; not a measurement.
{"formula": "Cd(NO3)(OH)·H2O", "space_group": "Pbca", "property": "effective masses", "method": {"name": "r²SCAN+rVV10 without spin–orbit coupling or phonons, as the bare bands' conductivity masses, averaged over each edge's carriers at 300 K", "program": "The DFT code and BoltzTraP2 26.3.1"}, "notes": ["The layers lie in the ac plane.", "A carrier's mass is the harmonic mean over directions.", "The distance to the next band is the least at one k-point, among the states within 0.1 eV of the edge.", "The remaining notes are on the crystal's structure and ground state.", "The gap in r²SCAN+rVV10 is typically 20 to 30% too narrow, by our tests."], "caution": "Some of these results are doubtful; see the notes after them.", "structure": {"cell": {"a": 6.786, "b": 13.317, "c": 8.894}, "sites": [["Cd", "8c", 0.2198, 0.2247, 0.0149], ["N", "8c", 0.176, 0.0839, 0.2627], ["H", "8c", -0.0205, 0.6068, 0.9429], ["H", "8c", 0.0313, 0.6633, 0.7379], ["H", "8c", 0.0714, 0.5845, 0.6077], ["O", "8c", 0.0116, 0.6737, 0.9084], ["O", "8c", 0.0433, 0.6555, 0.6237], ["O", "8c", 0.1443, 0.0545, 0.1304], ["O", "8c", 0.1388, 0.0315, 0.3726], ["O", "8c", 0.2497, 0.1715, 0.2783]], "relaxed_in": "r²SCAN+rVV10", "starting_structure": "a calculated one from the Materials Project"}, "values": {"electron_mass_mₑ": 4.8, "electron_masses_by_direction_mₑ": {"along c": 2.8, "along a": 7.3, "along b": 7.7}, "electron_mass_within_layers_mₑ": 4.0, "electron_density_of_states_mass_mₑ": 4.6, "effective_density_of_conduction_states_at_300_K_per_cm3": 2.4e+20, "conduction_bottom_at": "Γ", "distance_to_the_next_conduction_band_eV": 0.0, "hole_mass_mₑ": 5.5, "hole_masses_by_direction_mₑ": {"along a": 2.3, "along b": 18, "along c": 18}, "hole_mass_within_layers_mₑ": 4.1, "hole_density_of_states_mass_mₑ": 8.7, "effective_density_of_valence_states_at_300_K_per_cm3": 6.5e+20, "valence_top_at": "Γ", "distance_to_the_next_valence_band_eV": 0.0}, "ground_state": {"method": "r²SCAN+rVV10", "program": "dft", "energy_above_hull_meV_per_atom": 0, "magnetic_order": "none"}, "notes_on_the_results": {"notes": ["The remaining notes are on the crystal's structure and ground state.", "The crystal's relaxation moved far from the starting structure."], "on_the_method": {"known_error": "We have no test on bands as narrow as its electrons' and holes', whose masses depend strongly on the functional, and whose real carriers often hop as small polarons."}}, "run_times": {"this_property": ["r²SCAN+rVV10 single point with band energies, 6 runs (80 atoms, 12 k-points): from 12 s (bands at 1 k-point) to 2.2 min (bands at 320 k-points) on 16 vCPUs (AMD EPYC), summing to 6.4 min.", "BoltzTraP2, band interpolation and Boltzmann transport (80 atoms, 22 bands, 162 irreducible k-points): 5 s on 4 vCPUs (AMD EPYC).", "Together these used 1.7 vCPU-hours."]}}